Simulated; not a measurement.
{"formula": "Pd6CuAl", "space_group": "P4/mmm", "property": "orbital make-up of the electronic states", "method": {"name": "r²SCAN, with Löwdin's projections of the states", "program": "our DFT code", "known_error": "In our tests on 61 crystals, our DFT code and VASP agreed within 0.05 eV on a centre and 1 point on a share nine times in ten, but another choice of orbitals often changes a share by 10 to 60% of itself, and typically moves a centre by 0.1 eV, or by 0.3 for an early metal's d and 0.7 for a metal's p."}, "notes": ["Our DFT code projects the states on free atoms' orbitals, made orthogonal by Löwdin's method, and our own script averages over energy, so counts and shares are approximate.", "A shell's centre is the mean energy of the middle 80% of its filled states, over all its element's atoms, and its marks are the means around their 10% and 90% points. Its count includes its share of the bonds, so a formally empty shell has one too.", "Energies are from the Fermi level, and states are counted down to −12 eV, or −17 for Al 3p. A shell may have gaps between its marks, so its centre is a mean and needn't be a level. Weight in a distant band can pull a mark far out, and the centre too.", "Densities of states are of both spins, and are converged to about 5%, except beside narrow peaks and in dips. Those at the Fermi level are averaged over about 0.1 eV, so beside a steep edge they take in its tail.", "The rest of the states lies in shells that aren't named, such as most elements' outer s, or in no orbital, as between the atoms. Most metals' empty p shells aren't projected on, so their neighbours' counts and shares take in part of that weight."], "structure": {"cell": {"a": 5.458, "c": 3.848}, "sites": [["Pd", "2e", 0, 0.5, 0.5], ["Pd", "4j", 0.251, 0.251, 0], ["Cu", "1b", 0, 0, 0.5], ["Al", "1d", 0.5, 0.5, 0.5]], "relaxed_in": "r²SCAN", "starting_structure": "a calculated one from the Alexandria database"}, "values": {"filled_shells": {"Pd 4d": {"electrons_per_atom": 9.3, "centre_eV": -2.78, "lower_mark_eV": -4.8, "upper_mark_eV": -0.8}, "Cu 3d": {"electrons_per_atom": 9.7, "centre_eV": -2.22, "lower_mark_eV": -3.8, "upper_mark_eV": -1.0}, "Al 3p": {"electrons_per_atom": 2.0, "centre_eV": -3.9, "lower_mark_eV": -5.7, "upper_mark_eV": -1.2}}, "states_at_the_fermi_level_per_eV_per_atom": 0.92, "mean_states_per_eV_per_atom_in_ranges_from_the_fermi_level": {"−1.5 to 0 eV": 1.46, "−0.3 to 0 eV": 1.09, "0 to 0.3 eV": 0.68, "0 to 1.5 eV": 0.33}, "shares_at_the_fermi_level_percent": {"Pd 4d": 82, "Cu 3d": 3, "Al 3p": 2, "the rest": 13}, "states_at_the_fermi_level_per_eV_per_atom_of_its_element": {"Pd 4d": 1.0, "Cu 3d": 0.24, "Al 3p": 0.18}}, "ground_state": {"method": "r²SCAN", "program": "our DFT code", "energy_above_hull_meV_per_atom": 52, "magnetic_order": "none"}, "notes_on_the_results": {"notes": ["Within 1.5 eV of the Fermi level the density of states, per eV and atom and averaged over about 0.1 eV, is highest (2.19) at −1.40 eV. Within 1.5 eV of the Fermi level it is lowest (0.17) at +1.05 eV."]}, "run_times": {"this_property": ["Our DFT code, r²SCAN single point with density of states (8 atoms, 441 k-points, 2,448-point k-mesh for the density of states): 33 s on 4 vCPUs (AMD EPYC)."]}}